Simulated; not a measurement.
{"material": "amorphous Sc₀.₆Ga₀.₄O₁.₅ on 4H-SiC", "family": "amorphous insulators on GaN and silicon carbide", "design": {"channel": "4H-SiC", "host": "Sc", "guest": "Ga", "share": 0.4, "nitrogen": 0}, "what": "one periodic stack of amorphous Sc₀.₆Ga₀.₄O₁.₅ and 4H-SiC(0001), with two interfaces", "formula": "Ga17Sc25C120H24O75Si120", "method": "Quenched from the melt with the learned potential PET-MAD, and partly relaxed in r²SCAN with the channel's inner planes held. The barriers use this stack's line-up, HSE06 edges for the channel, and dielectric-dependent PBE0 edges for the vibrating glass. The channel is two mirrored halves, whose backs are capped with hydrogen and face each other across a gap.", "check_against_measurements": {"summary": "Barriers for holes were compared with 18 photoemission values from three groups, mostly of simple oxides on GaN. A change of insulator within one group's values was 0.63 eV off, against 1.03 eV for predicting no change, but among the metal oxides alone it was hardly better than predicting no change. Barriers for electrons failed the same check (1.6 eV off, no better than no change), and oxynitrides, the interface's own dipole and the other properties are unchecked.", "properties": {"barrier for holes": {"bar": "missed, with an error in a change of 0.63 eV, where 0.5 was allowed and predicting no change gives 1.03", "least_change_taken_as_resolved": "0.65 eV"}}, "failed": {"barrier for electrons": "an error in a change of 1.63 eV, against a bar of 0.50 and 1.60 for predicting no change"}}, "known_limit": "Against 12 measured cases on GaN and SiC, ten of this method's conduction edges were within about 0.8 eV, as often high as low. MgO's was about 3 eV too low, and that of an oxide of Al and Ti 1.5 eV too high. So a change in the barrier for electrons between insulators was no better than predicting none.", "caveats": ["By our own rule, a cell is partly crystallised if its cations' strongest Bragg peak is over half a perfect crystal's. Glassy ones have 0.15 to 0.4 of it, and some lie between.", "The hybrid's gaps of these glasses can miss those of real films by about 2 eV either way. Silica's is 9.9 eV against a measured 8.9 (Afanas'ev and Stesmans, 2000), and MgO's barriers on GaN are 2.3 eV for holes and 0.1 for electrons, against a measured 1.2 and 2.8 (Supardan and colleagues, 2019)."], "quench_ps": 13.8, "partly_crystallised": false, "strongest_bragg_peak_of_the_cations": 0.273, "barriers_ev": {"electrons": -0.051, "holes": 2.348}, "r2scan_gap_at_one_k_point_ev": 2.408, "largest_force_left_ev_angstrom": 0.051, "structure_from_learned_potential": {"lattice_angstrom": [[9.228, 5.328, 0.0], [-9.228, 5.328, 0.0], [0.0, 0.0, 45.623]], "sites_fractional": [["Si", 0.0005, 0.5079, 0.6027], ["Si", 0.172, 0.8406, 0.6016], ["Si", 0.9995, 0.0083, 0.5992], ["Si", 0.1661, 0.3392, 0.6005], ["Si", 0.3338, 0.6708, 0.6013], ["Si", 0.334, 0.1701, 0.6008], ["Si", 0.4973, 0.5043, 0.5988], ["Si", 0.6673, 0.8392, 0.6011], ["Si", 0.5033, 0.0073, 0.6017], ["Si", 0.6667, 0.3414, 0.6004], ["Si", 0.8335, 0.6715, 0.6015], ["Si", 0.8335, 0.1742, 0.6018], ["C", 0.168, 0.6721, 0.5877], ["C", 0.3361, 0.0048, 0.587], ["C", 0.1681, 0.1727, 0.5868], ["C", 0.3313, 0.5047, 0.5863], ["C", 0.4997, 0.8379, 0.5877], ["C", 0.4988, 0.3368, 0.5866], ["C", 0.6677, 0.6713, 0.5869], ["C", 0.8328, 0.0067, 0.5867], ["C", 0.6677, 0.1732, 0.5874], ["C", 0.8344, 0.5062, 0.5873], ["C", 0.0019, 0.8388, 0.588], ["C", 0.9998, 0.3398, 0.5877], ["Si", 0.1668, 0.6675, 0.546], ["Si", 0.3339, 0.0004, 0.5457], ["Si", 0.167, 0.1678, 0.5454], ["Si", 0.3326, 0.5009, 0.5452], ["Si", 0.4996, 0.8341, 0.546], ["Si", 0.4997, 0.3334, 0.5454], ["Si", 0.6672, 0.6676, 0.5456], ["Si", 0.833, 0.0014, 0.5455], ["Si", 0.6668, 0.1676, 0.5459], ["Si", 0.8337, 0.5011, 0.5458], ["Si", 0.0003, 0.8338, 0.5459], ["Si", 0.9997, 0.3345, 0.546], ["C", 0.1667, 0.5, 0.5318], ["C", 0.3333, 0.8333, 0.5318], ["C", 0.1667, 1.0, 0.5318], ["C", 0.3333, 0.3333, 0.5318], ["C", 0.5, 0.6667, 0.5318], ["C", 0.5, 0.1667, 0.5318], ["C", 0.6667, 0.5, 0.5318], ["C", 0.8333, 0.8333, 0.5318], ["C", 0.6667, 1.0, 0.5318], ["C", 0.8333, 0.3333, 0.5318], ["C", 0.0, 0.6667, 0.5318], ["C", 0.0, 0.1667, 0.5318], ["Si", 0.1667, 0.5, 0.4903], ["Si", 0.3333, 0.8333, 0.4903], ["Si", 0.1667, 1.0, 0.4903], ["Si", 0.3333, 0.3333, 0.4903], ["Si", 0.5, 0.6667, 0.4903], ["Si", 0.5, 0.1667, 0.4903], ["Si", 0.6667, 0.5, 0.4903], ["Si", 0.8333, 0.8333, 0.4903], ["Si", 0.6667, 1.0, 0.4903], ["Si", 0.8333, 0.3333, 0.4903], ["Si", 0.0, 0.6667, 0.4903], ["Si", 0.0, 0.1667, 0.4903], ["C", 0.1667, 0.6667, 0.4765], ["C", 0.3333, 0.0, 0.4765], ["C", 0.1667, 0.1667, 0.4765], ["C", 0.3333, 0.5, 0.4765], ["C", 0.5, 0.8333, 0.4765], ["C", 0.5, 0.3333, 0.4765], ["C", 0.6667, 0.6667, 0.4765], ["C", 0.8333, 0.0, 0.4765], ["C", 0.6667, 0.1667, 0.4765], ["C", 0.8333, 0.5, 0.4765], ["C", 0.0, 0.8333, 0.4765], ["C", 0.0, 0.3333, 0.4765], ["Si", 0.1667, 0.6667, 0.4351], ["Si", 0.3333, 0.0, 0.4351], ["Si", 0.1667, 0.1667, 0.4351], ["Si", 0.3333, 0.5, 0.4351], ["Si", 0.5, 0.8333, 0.4351], ["Si", 0.5, 0.3333, 0.4351], ["Si", 0.6667, 0.6667, 0.4351], ["Si", 0.8333, 0.0, 0.4351], ["Si", 0.6667, 0.1667, 0.4351], ["Si", 0.8333, 0.5, 0.4351], ["Si", 0.0, 0.8333, 0.4351], ["Si", 0.0, 0.3333, 0.4351], ["C", 1.0, 0.5, 0.4214], ["C", 0.1667, 0.8333, 0.4214], ["C", 0.0, 0.0, 0.4214], ["C", 0.1667, 0.3333, 0.4214], ["C", 0.3333, 0.6667, 0.4214], ["C", 0.3333, 0.1667, 0.4214], ["C", 0.5, 0.5, 0.4214], ["C", 0.6667, 0.8333, 0.4214], ["C", 0.5, 1.0, 0.4214], ["C", 0.6667, 0.3333, 0.4214], ["C", 0.8333, 0.6667, 0.4214], ["C", 0.8333, 0.1667, 0.4214], ["Si", 1.0, 0.5, 0.3799], ["Si", 0.1667, 0.8333, 0.3799], ["Si", 0.0, 0.0, 0.3799], ["Si", 0.1667, 0.3333, 0.3799], ["Si", 0.3333, 0.6667, 0.3799], ["Si", 0.3333, 0.1667, 0.3799], ["Si", 0.5, 0.5, 0.3799], ["Si", 0.6667, 0.8333, 0.3799], ["Si", 0.5, 1.0, 0.3799], ["Si", 0.6667, 0.3333, 0.3799], ["Si", 0.8333, 0.6667, 0.3799], ["Si", 0.8333, 0.1667, 0.3799], ["C", 0.1667, 0.6667, 0.3661], ["C", 0.3333, 0.0, 0.3661], ["C", 0.1667, 0.1667, 0.3661], ["C", 0.3333, 0.5, 0.3661], ["C", 0.5, 0.8333, 0.3661], ["C", 0.5, 0.3333, 0.3661], ["C", 0.6667, 0.6667, 0.3661], ["C", 0.8333, 0.0, 0.3661], ["C", 0.6667, 0.1667, 0.3661], ["C", 0.8333, 0.5, 0.3661], ["C", 0.0, 0.8333, 0.3661], ["C", 0.0, 0.3333, 0.3661], ["H", 0.1667, 0.6667, 0.3426], ["H", 0.3333, 0.0, 0.3426], ["H", 0.1667, 0.1667, 0.3426], ["H", 0.3333, 0.5, 0.3426], ["H", 0.5, 0.8333, 0.3426], ["H", 0.5, 0.3333, 0.3426], ["H", 0.6667, 0.6667, 0.3426], ["H", 0.8333, 0.0, 0.3426], ["H", 0.6667, 0.1667, 0.3426], ["H", 0.8333, 0.5, 0.3426], ["H", 0.0, 0.8333, 0.3426], ["H", 0.0, 0.3333, 0.3426], ["Si", 0.0008, 0.5004, 0.9997], ["Si", 0.1671, 0.8338, 0.999], ["Si", 0.9976, 0.0002, 0.9991], ["Si", 0.1647, 0.334, 1.0], ["Si", 0.3406, 0.6709, 0.9964], ["Si", 0.3317, 0.1662, 0.9992], ["Si", 0.4972, 0.4974, 0.0002], ["Si", 0.6666, 0.8327, 0.001], ["Si", 0.5002, 0.0002, 0.9993], ["Si", 0.6658, 0.333, 0.0007], ["Si", 0.8358, 0.6695, 0.0003], ["Si", 0.8302, 0.165, 0.0004], ["C", 0.1702, 0.667, 0.012], ["C", 0.333, 0.0007, 0.013], ["C", 0.166, 0.1674, 0.0128], ["C", 0.3325, 0.5013, 0.0127], ["C", 0.5002, 0.834, 0.0133], ["C", 0.4982, 0.3321, 0.014], ["C", 0.6659, 0.6642, 0.0137], ["C", 0.8324, 0.9999, 0.0142], ["C", 0.6651, 0.1667, 0.014], ["C", 0.8341, 0.5011, 0.0133], ["C", 0.0009, 0.835, 0.0136], ["C", 0.999, 0.3335, 0.0137], ["Si", 0.1679, 0.6667, 0.0543], ["Si", 0.3332, 0.0002, 0.0547], ["Si", 0.1666, 0.1666, 0.0548], ["Si", 0.333, 0.5007, 0.0547], ["Si", 0.4995, 0.8333, 0.0548], ["Si", 0.4995, 0.3328, 0.0552], ["Si", 0.6666, 0.666, 0.0552], ["Si", 0.8332, 1.0, 0.0552], ["Si", 0.6662, 0.1664, 0.0552], ["Si", 0.8337, 0.5003, 0.0551], ["Si", 0.0002, 0.8337, 0.055], ["Si", 0.0, 0.3336, 0.0551], ["C", 0.1667, 0.5, 0.0689], ["C", 0.3333, 0.8333, 0.0689], ["C", 0.1667, 1.0, 0.0689], ["C", 0.3333, 0.3333, 0.0689], ["C", 0.5, 0.6667, 0.0689], ["C", 0.5, 0.1667, 0.0689], ["C", 0.6667, 0.5, 0.0689], ["C", 0.8333, 0.8333, 0.0689], ["C", 0.6667, 1.0, 0.0689], ["C", 0.8333, 0.3333, 0.0689], ["C", 0.0, 0.6667, 0.0689], ["C", 0.0, 0.1667, 0.0689], ["Si", 0.1667, 0.5, 0.1104], ["Si", 0.3333, 0.8333, 0.1104], ["Si", 0.1667, 1.0, 0.1104], ["Si", 0.3333, 0.3333, 0.1104], ["Si", 0.5, 0.6667, 0.1104], ["Si", 0.5, 0.1667, 0.1104], ["Si", 0.6667, 0.5, 0.1104], ["Si", 0.8333, 0.8333, 0.1104], ["Si", 0.6667, 1.0, 0.1104], ["Si", 0.8333, 0.3333, 0.1104], ["Si", 0.0, 0.6667, 0.1104], ["Si", 0.0, 0.1667, 0.1104], ["C", 0.1667, 0.6667, 0.1242], ["C", 0.3333, 0.0, 0.1242], ["C", 0.1667, 0.1667, 0.1242], ["C", 0.3333, 0.5, 0.1242], ["C", 0.5, 0.8333, 0.1242], ["C", 0.5, 0.3333, 0.1242], ["C", 0.6667, 0.6667, 0.1242], ["C", 0.8333, 0.0, 0.1242], ["C", 0.6667, 0.1667, 0.1242], ["C", 0.8333, 0.5, 0.1242], ["C", 0.0, 0.8333, 0.1242], ["C", 0.0, 0.3333, 0.1242], ["Si", 0.1667, 0.6667, 0.1656], ["Si", 0.3333, 0.0, 0.1656], ["Si", 0.1667, 0.1667, 0.1656], ["Si", 0.3333, 0.5, 0.1656], ["Si", 0.5, 0.8333, 0.1656], ["Si", 0.5, 0.3333, 0.1656], ["Si", 0.6667, 0.6667, 0.1656], ["Si", 0.8333, 0.0, 0.1656], ["Si", 0.6667, 0.1667, 0.1656], ["Si", 0.8333, 0.5, 0.1656], ["Si", 0.0, 0.8333, 0.1656], ["Si", 0.0, 0.3333, 0.1656], ["C", 1.0, 0.5, 0.1792], ["C", 0.1667, 0.8333, 0.1792], ["C", 0.0, 0.0, 0.1792], ["C", 0.1667, 0.3333, 0.1792], ["C", 0.3333, 0.6667, 0.1792], ["C", 0.3333, 0.1667, 0.1792], ["C", 0.5, 0.5, 0.1792], ["C", 0.6667, 0.8333, 0.1792], ["C", 0.5, 1.0, 0.1792], ["C", 0.6667, 0.3333, 0.1792], ["C", 0.8333, 0.6667, 0.1792], ["C", 0.8333, 0.1667, 0.1792], ["Si", 1.0, 0.5, 0.2208], ["Si", 0.1667, 0.8333, 0.2208], ["Si", 0.0, 0.0, 0.2208], ["Si", 0.1667, 0.3333, 0.2208], ["Si", 0.3333, 0.6667, 0.2208], ["Si", 0.3333, 0.1667, 0.2208], ["Si", 0.5, 0.5, 0.2208], ["Si", 0.6667, 0.8333, 0.2208], ["Si", 0.5, 1.0, 0.2208], ["Si", 0.6667, 0.3333, 0.2208], ["Si", 0.8333, 0.6667, 0.2208], ["Si", 0.8333, 0.1667, 0.2208], ["C", 0.1667, 0.6667, 0.2346], ["C", 0.3333, 0.0, 0.2346], ["C", 0.1667, 0.1667, 0.2346], ["C", 0.3333, 0.5, 0.2346], ["C", 0.5, 0.8333, 0.2346], ["C", 0.5, 0.3333, 0.2346], ["C", 0.6667, 0.6667, 0.2346], ["C", 0.8333, 0.0, 0.2346], ["C", 0.6667, 0.1667, 0.2346], ["C", 0.8333, 0.5, 0.2346], ["C", 0.0, 0.8333, 0.2346], ["C", 0.0, 0.3333, 0.2346], ["H", 0.1667, 0.6667, 0.258], ["H", 0.3333, 0.0, 0.258], ["H", 0.1667, 0.1667, 0.258], ["H", 0.3333, 0.5, 0.258], ["H", 0.5, 0.8333, 0.258], ["H", 0.5, 0.3333, 0.258], ["H", 0.6667, 0.6667, 0.258], ["H", 0.8333, 0.0, 0.258], ["H", 0.6667, 0.1667, 0.258], ["H", 0.8333, 0.5, 0.258], ["H", 0.0, 0.8333, 0.258], ["H", 0.0, 0.3333, 0.258], ["O", 0.55, 0.2923, 0.7986], ["Sc", 0.6711, 0.5095, 0.939], ["Sc", 0.9644, 0.5279, 0.8769], ["O", 0.0336, 0.8864, 0.6811], ["Sc", 0.0229, 0.6877, 0.9367], ["O", 0.1156, 0.1983, 0.7423], ["O", 0.4891, 0.4856, 0.9638], ["Ga", 0.4179, 0.0814, 0.7295], ["O", 0.6771, 0.8454, 0.6362], ["O", 0.184, 0.8504, 0.638], ["O", 0.1007, 0.5719, 0.7416], ["O", 0.6178, 0.3562, 0.6922], ["Ga", 0.9573, 0.8364, 0.8711], ["O", 0.1603, 0.8267, 0.9636], ["Sc", 0.8373, 0.8687, 0.9358], ["O", 0.6557, 0.8707, 0.7427], ["O", 0.4227, 0.45, 0.7978], ["Ga", 0.0938, 0.9495, 0.7751], ["Sc", 0.9445, 0.6113, 0.8091], ["O", 0.0017, 0.5259, 0.6381], ["O", 0.6909, 0.9316, 0.915], ["O", 0.985, 0.9957, 0.9637], ["Sc", 0.915, 0.4112, 0.725], ["Sc", 0.593, 0.6481, 0.8781], ["O", 0.6061, 0.7592, 0.7972], ["O", 0.502, 0.3391, 0.915], ["Sc", 0.627, 0.505, 0.6642], ["Ga", 0.6936, 0.2515, 0.7802], ["O", 0.6612, 0.3525, 0.6363], ["O", 0.6375, 0.5886, 0.7447], ["O", 0.9146, 0.965, 0.7923], ["Ga", 0.741, 0.1097, 0.9004], ["O", 0.4968, 0.0464, 0.6954], ["O", 0.686, 0.1015, 0.8061], ["O", 0.0662, 0.7673, 0.7815], ["O", 0.0231, 0.0331, 0.8615], ["Sc", 0.8268, 0.8592, 0.663], ["O", 0.5592, 0.0816, 0.7538], ["O", 0.8658, 0.3947, 0.8021], ["O", 0.107, 0.4604, 0.8625], ["O", 0.8321, 0.6738, 0.6382], ["Ga", 0.1649, 0.0432, 0.657], ["O", 0.8062, 0.5052, 0.9075], ["O", 0.9467, 0.8531, 0.7435], ["O", 0.8644, 0.2051, 0.7521], ["O", 0.8081, 0.1132, 0.8624], ["O", 0.9169, 0.5836, 0.7041], ["Ga", 0.6444, 0.3556, 0.8844], ["Ga", 0.2358, 0.546, 0.8948], ["O", 0.4247, 0.7348, 0.6951], ["Ga", 0.4183, 0.6092, 0.7806], ["O", 0.9883, 0.2197, 0.8231], ["O", 0.1198, 0.6163, 0.909], ["Ga", 0.2484, 0.612, 0.7154], ["Sc", 0.0041, 0.1784, 0.7797], ["Sc", 0.5561, 0.9109, 0.7809], ["O", 0.4295, 0.6797, 0.8967], ["O", 0.4365, 0.4797, 0.688], ["Sc", 0.7611, 0.7612, 0.7716], ["Sc", 0.9902, 0.2333, 0.6693], ["O", 0.3368, 0.1758, 0.9624], ["Ga", 0.6239, 0.424, 0.7297], ["Ga", 0.3809, 0.2682, 0.7808], ["O", 0.9714, 0.8199, 0.9106], ["Sc", 0.376, 0.8532, 0.6681], ["O", 0.4271, 0.2708, 0.7397], ["Ga", 0.8238, 0.2499, 0.8313], ["Ga", 0.5952, 0.4681, 0.8175], ["O", 0.8325, 0.1722, 0.9648], ["Sc", 0.0373, 0.0204, 0.7152], ["Sc", 0.0702, 0.7444, 0.7317], ["O", 0.1669, 0.3477, 0.6368], ["O", 0.5113, 0.016, 0.6379], ["Sc", 0.7288, 0.0676, 0.723], ["O", 0.7486, 0.3847, 0.7492], ["O", 0.8341, 0.185, 0.6378], ["O", 0.2023, 0.1289, 0.7918], ["O", 0.0012, 0.0208, 0.6355], ["O", 0.6691, 0.824, 0.9655], ["O", 0.157, 0.3344, 0.963], ["Sc", 0.0511, 0.2481, 0.8715], ["O", 0.2273, 0.3658, 0.9021], ["O", 0.2219, 0.9748, 0.7366], ["Sc", 0.2757, 0.3422, 0.7161], ["O", 0.9344, 0.2617, 0.9087], ["O", 0.3564, 0.5409, 0.741], ["O", 0.7684, 0.7945, 0.8582], ["O", 0.9963, 0.4927, 0.9629], ["O", 0.6074, 0.1712, 0.9017], ["O", 0.8402, 0.6713, 0.9635], ["Sc", 0.6491, 0.2061, 0.6662], ["Sc", 0.5082, 0.1641, 0.9405], ["O", 0.825, 0.2507, 0.6931], ["O", 0.5022, 0.0073, 0.9636], ["O", 0.4823, 0.5027, 0.6343], ["O", 0.336, 0.6666, 0.638], ["O", 0.3631, 0.7458, 0.7823], ["O", 0.1632, 0.4358, 0.6918], ["O", 0.3655, 0.6794, 0.9605], ["O", 0.1952, 0.7504, 0.6941], ["O", 0.1687, 0.1794, 0.685], ["O", 0.6575, 0.3345, 0.9644], ["Ga", 0.9855, 0.3232, 0.9468], ["O", 0.988, 0.6972, 0.8515], ["Sc", 0.0139, 0.679, 0.6658], ["Sc", 0.8529, 0.9848, 0.8349], ["Sc", 0.3268, 0.3357, 0.9371], ["O", 0.6528, 0.6694, 0.9188], ["O", 0.8693, 0.0283, 0.6935], ["O", 0.7643, 0.6147, 0.8022], ["Sc", 0.5578, 0.6781, 0.7153], ["Ga", 0.3244, 0.5017, 0.6579], ["O", 0.5798, 0.4639, 0.8582], ["Ga", 0.526, 0.7675, 0.9348], ["O", 0.3288, 0.162, 0.6367], ["O", 0.7056, 0.6916, 0.6872], ["O", 0.7836, 0.3629, 0.8575]]}, "structure_after_r2scan": {"lattice_angstrom": [[9.228, 5.328, 0.0], [-9.228, 5.328, 0.0], [0.0, 0.0, 45.623]], "sites_fractional": [["Si", 0.0, 0.5031, 0.6022], ["Si", 0.1707, 0.8368, 0.6013], ["Si", 0.9988, 0.0041, 0.5995], ["Si", 0.1655, 0.3344, 0.6004], ["Si", 0.3332, 0.6661, 0.6014], ["Si", 0.3328, 0.1662, 0.6011], ["Si", 0.4973, 0.5007, 0.5988], ["Si", 0.6665, 0.8348, 0.6012], ["Si", 0.5017, 0.0025, 0.6017], ["Si", 0.6661, 0.3366, 0.6002], ["Si", 0.8328, 0.6666, 0.6011], ["Si", 0.8328, 0.1697, 0.6014], ["C", 0.1678, 0.6687, 0.5879], ["C", 0.3353, 0.0014, 0.5871], ["C", 0.1671, 0.1686, 0.5869], ["C", 0.331, 0.5008, 0.5865], ["C", 0.4992, 0.8341, 0.5879], ["C", 0.4984, 0.3335, 0.5868], ["C", 0.6671, 0.6678, 0.587], ["C", 0.8322, 0.0026, 0.587], ["C", 0.6666, 0.1689, 0.5875], ["C", 0.8339, 0.5018, 0.5871], ["C", 0.0009, 0.8353, 0.588], ["C", 0.9995, 0.3356, 0.5877], ["Si", 0.167, 0.6671, 0.546], ["Si", 0.3338, 1.0, 0.5457], ["Si", 0.1668, 0.1671, 0.5455], ["Si", 0.3324, 0.5002, 0.5453], ["Si", 0.4995, 0.8333, 0.546], ["Si", 0.4995, 0.3328, 0.5454], ["Si", 0.6671, 0.6669, 0.5456], ["Si", 0.833, 0.0006, 0.5456], ["Si", 0.6666, 0.1668, 0.5458], ["Si", 0.8335, 0.5003, 0.5457], ["Si", 0.0001, 0.8333, 0.5459], ["Si", 0.9997, 0.3337, 0.5459], ["C", 0.1667, 0.5, 0.5318], ["C", 0.3333, 0.8333, 0.5318], ["C", 0.1667, 1.0, 0.5318], ["C", 0.3333, 0.3333, 0.5318], ["C", 0.5, 0.6667, 0.5318], ["C", 0.5, 0.1667, 0.5318], ["C", 0.6667, 0.5, 0.5318], ["C", 0.8333, 0.8333, 0.5318], ["C", 0.6667, 1.0, 0.5318], ["C", 0.8333, 0.3333, 0.5318], ["C", 0.0, 0.6667, 0.5318], ["C", 0.0, 0.1667, 0.5318], ["Si", 0.1667, 0.5, 0.4903], ["Si", 0.3333, 0.8333, 0.4903], ["Si", 0.1667, 1.0, 0.4903], ["Si", 0.3333, 0.3333, 0.4903], ["Si", 0.5, 0.6667, 0.4903], ["Si", 0.5, 0.1667, 0.4903], ["Si", 0.6667, 0.5, 0.4903], ["Si", 0.8333, 0.8333, 0.4903], ["Si", 0.6667, 1.0, 0.4903], ["Si", 0.8333, 0.3333, 0.4903], ["Si", 0.0, 0.6667, 0.4903], ["Si", 0.0, 0.1667, 0.4903], ["C", 0.1667, 0.6667, 0.4765], ["C", 0.3333, 0.0, 0.4765], ["C", 0.1667, 0.1667, 0.4765], ["C", 0.3333, 0.5, 0.4765], ["C", 0.5, 0.8333, 0.4765], ["C", 0.5, 0.3333, 0.4765], ["C", 0.6667, 0.6667, 0.4765], ["C", 0.8333, 0.0, 0.4765], ["C", 0.6667, 0.1667, 0.4765], ["C", 0.8333, 0.5, 0.4765], ["C", 0.0, 0.8333, 0.4765], ["C", 0.0, 0.3333, 0.4765], ["Si", 0.1667, 0.6667, 0.4351], ["Si", 0.3333, 0.0, 0.4351], ["Si", 0.1667, 0.1667, 0.4351], ["Si", 0.3333, 0.5, 0.4351], ["Si", 0.5, 0.8333, 0.4351], ["Si", 0.5, 0.3333, 0.4351], ["Si", 0.6667, 0.6667, 0.4351], ["Si", 0.8333, 0.0, 0.4351], ["Si", 0.6667, 0.1667, 0.4351], ["Si", 0.8333, 0.5, 0.4351], ["Si", 0.0, 0.8333, 0.4351], ["Si", 0.0, 0.3333, 0.4351], ["C", 1.0, 0.5, 0.4214], ["C", 0.1667, 0.8333, 0.4214], ["C", 0.0, 0.0, 0.4214], ["C", 0.1667, 0.3333, 0.4214], ["C", 0.3333, 0.6667, 0.4214], ["C", 0.3333, 0.1667, 0.4214], ["C", 0.5, 0.5, 0.4214], ["C", 0.6667, 0.8333, 0.4214], ["C", 0.5, 1.0, 0.4214], ["C", 0.6667, 0.3333, 0.4214], ["C", 0.8333, 0.6667, 0.4214], ["C", 0.8333, 0.1667, 0.4214], ["Si", 1.0, 0.5, 0.3799], ["Si", 0.1667, 0.8333, 0.3799], ["Si", 0.0, 0.0, 0.3799], ["Si", 0.1667, 0.3333, 0.3799], ["Si", 0.3333, 0.6667, 0.3799], ["Si", 0.3333, 0.1667, 0.3799], ["Si", 0.5, 0.5, 0.3799], ["Si", 0.6667, 0.8333, 0.3799], ["Si", 0.5, 1.0, 0.3799], ["Si", 0.6667, 0.3333, 0.3799], ["Si", 0.8333, 0.6667, 0.3799], ["Si", 0.8333, 0.1667, 0.3799], ["C", 0.1667, 0.6667, 0.3661], ["C", 0.3333, 0.0, 0.3661], ["C", 0.1667, 0.1667, 0.3661], ["C", 0.3333, 0.5, 0.3661], ["C", 0.5, 0.8333, 0.3661], ["C", 0.5, 0.3333, 0.3661], ["C", 0.6667, 0.6667, 0.3661], ["C", 0.8333, 0.0, 0.3661], ["C", 0.6667, 0.1667, 0.3661], ["C", 0.8333, 0.5, 0.3661], ["C", 0.0, 0.8333, 0.3661], ["C", 0.0, 0.3333, 0.3661], ["H", 0.1667, 0.6667, 0.3426], ["H", 0.3333, 0.0, 0.3426], ["H", 0.1667, 0.1667, 0.3426], ["H", 0.3333, 0.5, 0.3426], ["H", 0.5, 0.8333, 0.3426], ["H", 0.5, 0.3333, 0.3426], ["H", 0.6667, 0.6667, 0.3426], ["H", 0.8333, 0.0, 0.3426], ["H", 0.6667, 0.1667, 0.3426], ["H", 0.8333, 0.5, 0.3426], ["H", 0.0, 0.8333, 0.3426], ["H", 0.0, 0.3333, 0.3426], ["Si", 0.0006, 0.4977, 0.9999], ["Si", 0.1671, 0.8317, 0.9992], ["Si", 0.9972, 0.9975, 0.999], ["Si", 0.165, 0.332, 0.0002], ["Si", 0.3408, 0.6689, 0.9967], ["Si", 0.3318, 0.164, 0.9996], ["Si", 0.4977, 0.4954, 0.0002], ["Si", 0.6666, 0.8302, 0.0009], ["Si", 0.5002, 0.9978, 0.9997], ["Si", 0.6654, 0.3299, 0.001], ["Si", 0.8358, 0.6667, 0.0004], ["Si", 0.8302, 0.1629, 0.0005], ["C", 0.17, 0.6649, 0.0121], ["C", 0.3329, 0.9985, 0.0131], ["C", 0.1657, 0.1652, 0.0128], ["C", 0.3329, 0.4995, 0.0127], ["C", 0.5008, 0.8322, 0.0134], ["C", 0.4985, 0.3302, 0.014], ["C", 0.6663, 0.6624, 0.0137], ["C", 0.8323, 0.9977, 0.014], ["C", 0.6654, 0.1645, 0.0142], ["C", 0.834, 0.4987, 0.0134], ["C", 0.0009, 0.8329, 0.0136], ["C", 0.9992, 0.3314, 0.0138], ["Si", 0.1679, 0.6663, 0.0543], ["Si", 0.3331, 0.9998, 0.0548], ["Si", 0.1664, 0.1662, 0.0547], ["Si", 0.3331, 0.5003, 0.0546], ["Si", 0.4996, 0.833, 0.0548], ["Si", 0.4994, 0.3325, 0.0552], ["Si", 0.6666, 0.6656, 0.0552], ["Si", 0.833, 0.9995, 0.0551], ["Si", 0.6662, 0.1659, 0.0553], ["Si", 0.8336, 0.4999, 0.0551], ["Si", 0.0001, 0.8334, 0.0549], ["Si", 0.0, 0.3332, 0.0552], ["C", 0.1667, 0.5, 0.0689], ["C", 0.3333, 0.8333, 0.0689], ["C", 0.1667, 1.0, 0.0689], ["C", 0.3333, 0.3333, 0.0689], ["C", 0.5, 0.6667, 0.0689], ["C", 0.5, 0.1667, 0.0689], ["C", 0.6667, 0.5, 0.0689], ["C", 0.8333, 0.8333, 0.0689], ["C", 0.6667, 1.0, 0.0689], ["C", 0.8333, 0.3333, 0.0689], ["C", 0.0, 0.6667, 0.0689], ["C", 0.0, 0.1667, 0.0689], ["Si", 0.1667, 0.5, 0.1104], ["Si", 0.3333, 0.8333, 0.1104], ["Si", 0.1667, 1.0, 0.1104], ["Si", 0.3333, 0.3333, 0.1104], ["Si", 0.5, 0.6667, 0.1104], ["Si", 0.5, 0.1667, 0.1104], ["Si", 0.6667, 0.5, 0.1104], ["Si", 0.8333, 0.8333, 0.1104], ["Si", 0.6667, 1.0, 0.1104], ["Si", 0.8333, 0.3333, 0.1104], ["Si", 0.0, 0.6667, 0.1104], ["Si", 0.0, 0.1667, 0.1104], ["C", 0.1667, 0.6667, 0.1242], ["C", 0.3333, 0.0, 0.1242], ["C", 0.1667, 0.1667, 0.1242], ["C", 0.3333, 0.5, 0.1242], ["C", 0.5, 0.8333, 0.1242], ["C", 0.5, 0.3333, 0.1242], ["C", 0.6667, 0.6667, 0.1242], ["C", 0.8333, 0.0, 0.1242], ["C", 0.6667, 0.1667, 0.1242], ["C", 0.8333, 0.5, 0.1242], ["C", 0.0, 0.8333, 0.1242], ["C", 0.0, 0.3333, 0.1242], ["Si", 0.1667, 0.6667, 0.1656], ["Si", 0.3333, 0.0, 0.1656], ["Si", 0.1667, 0.1667, 0.1656], ["Si", 0.3333, 0.5, 0.1656], ["Si", 0.5, 0.8333, 0.1656], ["Si", 0.5, 0.3333, 0.1656], ["Si", 0.6667, 0.6667, 0.1656], ["Si", 0.8333, 0.0, 0.1656], ["Si", 0.6667, 0.1667, 0.1656], ["Si", 0.8333, 0.5, 0.1656], ["Si", 0.0, 0.8333, 0.1656], ["Si", 0.0, 0.3333, 0.1656], ["C", 1.0, 0.5, 0.1792], ["C", 0.1667, 0.8333, 0.1792], ["C", 0.0, 0.0, 0.1792], ["C", 0.1667, 0.3333, 0.1792], ["C", 0.3333, 0.6667, 0.1792], ["C", 0.3333, 0.1667, 0.1792], ["C", 0.5, 0.5, 0.1792], ["C", 0.6667, 0.8333, 0.1792], ["C", 0.5, 1.0, 0.1792], ["C", 0.6667, 0.3333, 0.1792], ["C", 0.8333, 0.6667, 0.1792], ["C", 0.8333, 0.1667, 0.1792], ["Si", 1.0, 0.5, 0.2208], ["Si", 0.1667, 0.8333, 0.2208], ["Si", 0.0, 0.0, 0.2208], ["Si", 0.1667, 0.3333, 0.2208], ["Si", 0.3333, 0.6667, 0.2208], ["Si", 0.3333, 0.1667, 0.2208], ["Si", 0.5, 0.5, 0.2208], ["Si", 0.6667, 0.8333, 0.2208], ["Si", 0.5, 1.0, 0.2208], ["Si", 0.6667, 0.3333, 0.2208], ["Si", 0.8333, 0.6667, 0.2208], ["Si", 0.8333, 0.1667, 0.2208], ["C", 0.1667, 0.6667, 0.2346], ["C", 0.3333, 0.0, 0.2346], ["C", 0.1667, 0.1667, 0.2346], ["C", 0.3333, 0.5, 0.2346], ["C", 0.5, 0.8333, 0.2346], ["C", 0.5, 0.3333, 0.2346], ["C", 0.6667, 0.6667, 0.2346], ["C", 0.8333, 0.0, 0.2346], ["C", 0.6667, 0.1667, 0.2346], ["C", 0.8333, 0.5, 0.2346], ["C", 0.0, 0.8333, 0.2346], ["C", 0.0, 0.3333, 0.2346], ["H", 0.1667, 0.6667, 0.258], ["H", 0.3333, 0.0, 0.258], ["H", 0.1667, 0.1667, 0.258], ["H", 0.3333, 0.5, 0.258], ["H", 0.5, 0.8333, 0.258], ["H", 0.5, 0.3333, 0.258], ["H", 0.6667, 0.6667, 0.258], ["H", 0.8333, 0.0, 0.258], ["H", 0.6667, 0.1667, 0.258], ["H", 0.8333, 0.5, 0.258], ["H", 0.0, 0.8333, 0.258], ["H", 0.0, 0.3333, 0.258], ["O", 0.5526, 0.2704, 0.7987], ["Sc", 0.6718, 0.5007, 0.9392], ["Sc", 0.9621, 0.512, 0.8779], ["O", 0.0302, 0.8693, 0.6818], ["Sc", 0.027, 0.6812, 0.9373], ["O", 0.1175, 0.177, 0.743], ["O", 0.4903, 0.4813, 0.9638], ["Ga", 0.4289, 0.0634, 0.7296], ["O", 0.6746, 0.8373, 0.6366], ["O", 0.1794, 0.8453, 0.638], ["O", 0.1037, 0.5545, 0.7411], ["O", 0.618, 0.3381, 0.6919], ["Ga", 0.9571, 0.8215, 0.8713], ["O", 0.1614, 0.824, 0.9637], ["Sc", 0.8377, 0.8585, 0.9361], ["O", 0.6601, 0.8525, 0.7424], ["O", 0.4209, 0.4242, 0.7975], ["Ga", 0.1211, 0.9283, 0.7729], ["Sc", 0.9465, 0.5894, 0.8101], ["O", 0.0014, 0.5163, 0.6377], ["O", 0.6884, 0.9219, 0.915], ["O", 0.9846, 0.9906, 0.9636], ["Sc", 0.918, 0.3902, 0.7248], ["Sc", 0.5914, 0.6323, 0.8784], ["O", 0.603, 0.7275, 0.7963], ["O", 0.5013, 0.3319, 0.9151], ["Sc", 0.6237, 0.4873, 0.6639], ["Ga", 0.6982, 0.2306, 0.7801], ["O", 0.6614, 0.3424, 0.6363], ["O", 0.6416, 0.5693, 0.7445], ["O", 0.8948, 0.9484, 0.7929], ["Ga", 0.7421, 0.1021, 0.9012], ["O", 0.513, 0.0288, 0.6964], ["O", 0.6912, 0.0817, 0.8068], ["O", 0.0664, 0.7417, 0.7822], ["O", 0.0235, 0.0188, 0.8623], ["Sc", 0.8234, 0.8418, 0.6622], ["O", 0.5651, 0.0612, 0.7547], ["O", 0.8693, 0.374, 0.8015], ["O", 0.1049, 0.4469, 0.8626], ["O", 0.8321, 0.6657, 0.6379], ["Ga", 0.1633, 0.024, 0.6565], ["O", 0.8037, 0.4902, 0.9076], ["O", 0.9596, 0.8414, 0.745], ["O", 0.8647, 0.1855, 0.7515], ["O", 0.8121, 0.1041, 0.8635], ["O", 0.9171, 0.5644, 0.7038], ["Ga", 0.6438, 0.3434, 0.8842], ["Ga", 0.2343, 0.533, 0.8947], ["O", 0.4255, 0.7156, 0.6956], ["Ga", 0.4187, 0.5852, 0.7802], ["O", 0.9922, 0.2045, 0.8237], ["O", 0.1199, 0.6042, 0.9095], ["Ga", 0.2511, 0.5921, 0.7154], ["Sc", 0.9982, 0.1549, 0.7801], ["Sc", 0.5644, 0.8893, 0.7809], ["O", 0.4289, 0.6639, 0.8976], ["O", 0.4353, 0.4603, 0.6879], ["Sc", 0.7686, 0.7422, 0.7726], ["Sc", 0.9903, 0.2162, 0.6682], ["O", 0.3373, 0.1721, 0.9628], ["Ga", 0.6273, 0.4049, 0.7295], ["Ga", 0.3827, 0.2443, 0.7809], ["O", 0.9718, 0.8076, 0.9108], ["Sc", 0.3802, 0.8362, 0.6679], ["O", 0.4297, 0.2483, 0.7397], ["Ga", 0.8261, 0.2349, 0.8317], ["Ga", 0.5955, 0.4466, 0.8174], ["O", 0.8328, 0.1704, 0.9649], ["Sc", 0.0255, 0.0017, 0.7151], ["Sc", 0.0705, 0.7219, 0.7302], ["O", 0.1665, 0.339, 0.6369], ["O", 0.5083, 0.0066, 0.638], ["Sc", 0.724, 0.0484, 0.7221], ["O", 0.7494, 0.3618, 0.7486], ["O", 0.8326, 0.1769, 0.6377], ["O", 0.2059, 0.0995, 0.7918], ["O", 0.9996, 0.0126, 0.6361], ["O", 0.6686, 0.8166, 0.9653], ["O", 0.1582, 0.3322, 0.9631], ["Sc", 0.0523, 0.235, 0.8715], ["O", 0.2268, 0.3533, 0.9019], ["O", 0.2362, 0.9471, 0.7378], ["Sc", 0.2759, 0.3194, 0.716], ["O", 0.9349, 0.2557, 0.9091], ["O", 0.3573, 0.5186, 0.7409], ["O", 0.7676, 0.7792, 0.8586], ["O", 0.9956, 0.4887, 0.9632], ["O", 0.6077, 0.1629, 0.9022], ["O", 0.8404, 0.6658, 0.9635], ["Sc", 0.6556, 0.1938, 0.6652], ["Sc", 0.5058, 0.1573, 0.9408], ["O", 0.8288, 0.2349, 0.6928], ["O", 0.502, 0.0037, 0.964], ["O", 0.4842, 0.498, 0.6345], ["O", 0.3352, 0.6576, 0.6383], ["O", 0.3695, 0.7267, 0.7815], ["O", 0.1637, 0.4162, 0.6923], ["O", 0.3662, 0.6769, 0.9607], ["O", 0.1966, 0.7336, 0.6928], ["O", 0.165, 0.1578, 0.6856], ["O", 0.6557, 0.3276, 0.9647], ["Ga", 0.9862, 0.3197, 0.947], ["O", 0.9873, 0.681, 0.8522], ["Sc", 0.0127, 0.6656, 0.6653], ["Sc", 0.8524, 0.9717, 0.8357], ["Sc", 0.3276, 0.3302, 0.9378], ["O", 0.6567, 0.6605, 0.9185], ["O", 0.8639, 0.0097, 0.6932], ["O", 0.7661, 0.5918, 0.8024], ["Sc", 0.5609, 0.66, 0.7158], ["Ga", 0.3257, 0.4895, 0.6579], ["O", 0.5784, 0.4481, 0.858], ["Ga", 0.5252, 0.7606, 0.935], ["O", 0.3255, 0.1557, 0.6369], ["O", 0.7054, 0.6747, 0.6871], ["O", 0.7833, 0.3507, 0.8567]]}, "definitions": "The barrier for holes is the channel's valence edge less the insulator's, and that for electrons is the insulator's conduction edge less the channel's. By our own rule, the glass's valence edge passes over one filled level for every 20 anions, which in oxides usually puts it 0.2 to 0.7 eV under the highest, and with nitrogen can put it further. Its conduction edge passes over up to as many empty levels that are spread over fewer than ten atoms.", "run_times": ["r²SCAN and HSE06 on the channel's crystal (8 atoms): 8 s on 16 vCPUs (Intel Xeon).", "melt, quench and vibrations of the glass with PET-MAD, 6 runs (115 atoms): 1,354 to 2,599 s each on 4 vCPUs (AMD EPYC, Intel Xeon).", "r²SCAN relaxation of the glass in the DFT code, 6 runs (115 atoms): 100 to 635 s each on 16 vCPUs (AMD EPYC, Intel Xeon).", "levels of the glass in the DFT code, once with HSE06 and twice with dielectric-dependent PBE0, 6 runs (115 atoms): 388 to 642 s each on 16 vCPUs (AMD EPYC).", "melt and quench of the insulator on the channel with PET-MAD, 10 runs (285 atoms): 927 to 1,971 s each on 16 vCPUs (AMD EPYC, Intel Xeon).", "r²SCAN relaxation of the stack in the DFT code, 10 runs (381 atoms): 204 to 330 s each on 16 vCPUs (AMD EPYC, Intel Xeon)."]}